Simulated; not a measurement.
{"formula": "Y3AuC2", "space_group": "P6_3/mmc", "property": "Bader charges", "method": {"name": "r²SCAN, with Bader's analysis of the density", "program": "our DFT code", "known_error": "In our tests on over 100 crystals, our DFT code's and VASP's mean charges of an element differed by 0.01 e in the median, and by about 0.3 e at most, in perchlorates, where our DFT code's match a calculation with all the electrons."}, "notes": ["Sites are numbered by element in the order of the structure's list, and are given only where an element's atoms differ by 0.05 e or more.", "A Bader charge is not an oxidation state: in a salt it's usually smaller, and in an alloy it also counts how the atoms share the space.", "Our own script averages the atoms' charges, and gives any maximum of the density on a bond between two like atoms of a non-metal or metalloid to those atoms.", "Electrons between the atoms, as in an electride, count as an atom's unless the density has a maximum there.", "The values leave out spin–orbit coupling."], "caution": "The crystal's structure or ground state is in some doubt; see the notes after the results.", "values": {"mean_charges_e": {"Y": 1.79, "Au": -0.95, "C": -2.2}, "charges_of_unlike_sites_e": {"Y1": 1.87, "Y2": 1.74}, "mean_basin_volumes_Å3": {"Y": 14.8, "Au": 31.3, "C": 20.4}}, "structure": {"cell": {"a": 3.654, "c": 20.132}, "sites": [["Y", "2a", 0, 0, 0], ["Y", "4f", "1/3", "2/3", 0.1361], ["Au", "2b", 0, 0, 0.25], ["C", "4f", "1/3", "2/3", 0.5785]], "relaxed_in": "r²SCAN", "starting_structure": "a calculated one from the Open Quantum Materials Database"}, "ground_state": {"method": "r²SCAN", "program": "our DFT code", "energy_above_hull_meV_per_atom": 72, "magnetic_order": "none"}, "notes_on_the_results": {"notes": ["The remaining notes are on the crystal's structure and ground state.", "The ground state's bands, in r²SCAN, touch or overlap only slightly, and that functional can close a real gap."]}, "run_times": {"this_property": ["Our DFT code, r²SCAN single point with Bader charges (12 atoms, 588 k-points): 14 s on 4 vCPUs (AMD EPYC)."]}}